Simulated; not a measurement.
{"formula": "Ba3V4O13", "space_group": "C2/c", "property": "the electronic and static permittivities, Born charges and optical vibrations at Γ", "method": {"name": "the dielectric response, starting from the crystal as relaxed in r²SCAN+D3", "program": "our DFT code", "run_in": "r²SCAN+D3", "as_run": ["Our DFT code calculated the response to a field and the vibrations at Γ by perturbation theory in r²SCAN+D3, for the relaxed crystal."], "by_quantity": ["birefringence: r²SCAN+D3, of the electrons alone, at long wavelengths; in size", "refractive index: r²SCAN+D3, of the electrons alone, at long wavelengths"], "in_general": "Perturbation theory gives the electronic permittivity and, except in most magnets, the Born charges. Where it can't take the ground state's functional, another stands in. Harmonic vibrations give the ions' part. Against measurements, r²SCAN's electronic permittivity was typically 5% off (HSE06's 2%), at worst 31% high or 66% low, and the top frequency 3%. Across 120 crystals, r²SCAN's static permittivity was typically 4% off below 20, and 21% above. Our DFT code gives the electrons' response and force constants. A repeat uses VASP. Our own scripts take slopes where runs give only forces or Berry phases, impose symmetry and sum rules, find the modes, and apply Gonze and Lee's formulas."}, "notes": ["Our DFT code calculated the response to a field and the vibrations at Γ by perturbation theory in r²SCAN+D3, for the relaxed crystal."], "structure": {"cell": {"a": 15.958, "b": 8.842, "c": 10.167, "beta": 112.48}, "sites": [["Ba", "4e", 0, 0.1027, 0.25], ["Ba", "8f", 0.204, 0.1684, 0.6923], ["V", "8f", 0.0913, 0.1919, 0.0006], ["V", "8f", 0.112, 0.4794, 0.3676], ["O", "4e", 0, 0.4278, 0.25], ["O", "8f", 0.0199, 0.1598, 0.5469], ["O", "8f", 0.1148, 0.3922, 0.001], ["O", "8f", 0.1308, 0.0935, 0.8948], ["O", "8f", 0.1443, 0.1357, 0.1707], ["O", "8f", 0.1624, 0.3189, 0.4368], ["O", "8f", 0.1674, 0.4477, 0.7756]], "relaxed_in": "r²SCAN+D3", "starting_structure": "a measured one from the Crystallography Open Database"}, "values": {"electronic_permittivity": 3.36, "static_permittivity": 9.6, "refractive_index": 1.833, "birefringence": 0.056, "lowest_optical_vibration_at_Γ_in_cm⁻¹": 50, "highest_vibration_at_Γ_without_the_longitudinal_shift_in_cm⁻¹": 973, "highest_vibration_at_Γ_with_the_longitudinal_shift_in_cm⁻¹": 990}, "notes_on_the_results": {"notes": ["Electronic permittivity ε∞, with the ions held: 3.45 along b, and from 3.24 to 3.38 in the plane of a and c, with a mean of 3.36. Well below the gap and above the vibrations, the mean gives a refractive index of 1.833, and the birefringence is 0.056.", "Born charges in e, as means over directions, with their range over an element's sites: Ba +2.71 to +3.04, V +3.31 to +3.72, O −2.09 to −1.53.", "Static permittivity, with the ions free and the cell held: 9.95 along b, and from 8.87 to 10.1 in the plane of a and c, with a mean of 9.64. Of the 6.28 that the ions add to the mean, 0.87 comes from the vibration at 54 cm⁻¹ (kinetic energy 58% O, 23% Ba and 19% V), 0.61 from that at 122 cm⁻¹ (65% Ba and 26% O) and 0.56 from that at 138 cm⁻¹ (40% Ba, 36% O and 24% V). The polar vibrations' mean frequency, weighted by what each adds and taken over inverse squares, is 96 cm⁻¹.", "Optical vibrations at Γ, without the longitudinal shift, run from 50 to 973 cm⁻¹, and number 117. The lowest one's kinetic energy is 66% O, 24% V and 11% Ba, and the highest one's 78% O and 22% V. With the field that a long polar wave brings, the highest frequency in any direction is 990 cm⁻¹, and that vibration's kinetic energy is 72% O and 28% V."]}, "run_times": {"this_calculation": ["Our DFT code, r²SCAN+D3 DFPT Γ-point phonons, permittivity and Born charges with their ground state (40 atoms, 18 k-points, further k-points of its own for the field's response): 2.9 min on 16 vCPUs (Intel Xeon)."]}}